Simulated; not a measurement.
{"formula": "Sc5Zr", "space_group": "Cm", "property": "electric field gradients and quadrupole couplings", "method": {"name": "r²SCAN", "program": "dft", "known_error": "In our tests on 74 crystals, none a known magnet or with a U, 83 quadrupole couplings lay typically 10% from the measured ones, but small ones can be far off, and in four salts with nearly degenerate d orbitals Fe's Mössbauer splittings were mostly 1.6 to 3 times too large."}, "notes": ["The gradients are for atoms at rest. Vzz is the tensor's principal value of largest size. A coupling is the size of eQVzz/h, for the isotope's tabulated quadrupole moment Q (Stone, IAEA, INDC(NDS)-0833, 2021). A site's number counts its element's sites in the structure's order.", "The gradients are those of the magnetic state, whose order, uneven filling of the orbitals or slight distortion can give a site a gradient or an asymmetry that the structure's symmetry forbids. Where it makes a site's atoms differ, the largest is given. An NQR line leaves out the hyperfine field of that order, which would split it.", "The remaining notes are on the crystal's structure and ground state.", "r²SCAN can give a metal moments that are too large, or that the real one lacks, and can choose the wrong order."], "caution": "Some of these results are doubtful; see the notes after them.", "structure": {"cell": {"a": 11.934, "b": 3.287, "c": 7.762, "beta": 104.26}, "sites": [["Sc", "2a", 0, 0, 0], ["Sc", "2a", 0.0615, 0, 0.602], ["Sc", "2a", 0.3345, 0, 0.6593], ["Sc", "2a", 0.3897, 0, 0.2762], ["Sc", "2a", 0.7206, 0, 0.9459], ["Zr", "2a", 0.6708, 0, 0.3311]], "relaxed_in": "r²SCAN", "starting_structure": "a calculated one from the Alexandria database"}, "values": {"sites": {"Sc1": {"Vzz_1e21_V_per_m2": 1.53, "asymmetry": 0.27, "Vzz_axis": "at 35° to its shortest bond (to Sc)", "isotope": "45Sc", "quadrupole_coupling_size_MHz": 8.12, "highest_NQR_line_MHz": 1.73}, "Sc2": {"Vzz_1e21_V_per_m2": 0.95, "asymmetry": 0.17, "Vzz_axis": "at 22° to its shortest bond (to Sc)", "isotope": "45Sc", "quadrupole_coupling_size_MHz": 5.05, "highest_NQR_line_MHz": 1.08}, "Sc3": {"Vzz_1e21_V_per_m2": -1.39, "asymmetry": 0.51, "Vzz_axis": "at 58° to its shortest bond (to Sc)", "isotope": "45Sc", "quadrupole_coupling_size_MHz": 7.42, "highest_NQR_line_MHz": 1.55}, "Sc4": {"Vzz_1e21_V_per_m2": 0.85, "asymmetry": 0.48, "Vzz_axis": "towards a neighbouring Sc", "isotope": "45Sc", "quadrupole_coupling_size_MHz": 4.51, "highest_NQR_line_MHz": 0.944}, "Sc5": {"Vzz_1e21_V_per_m2": -0.57, "asymmetry": 0.93, "Vzz_axis": "at 30° to its shortest bond (to Zr)", "isotope": "45Sc", "quadrupole_coupling_size_MHz": 3.02, "highest_NQR_line_MHz": 0.586}, "Zr": {"Vzz_1e21_V_per_m2": 4.44, "asymmetry": 0.73, "isotope": "91Zr", "quadrupole_coupling_size_MHz": 18.9, "highest_NQR_line_MHz": 5.24}}}, "ground_state": {"method": "r²SCAN", "program": "dft", "energy_above_hull_meV_per_atom": 9, "magnetic_order": "ferromagnetic", "kind_of_order_is_decided_in_this_method": false}, "notes_on_the_results": {"notes": ["At Zr, a coarser mesh of k-points may change the gradient by up to a quarter, or by 0.04 × 10²¹ V/m² where it is small.", "Where the asymmetry is near 1, Vzz's sign and axis say little.", "The remaining notes are on the crystal's structure and ground state.", "The magnetic order is undecided, since the lowest states are too close to rank with confidence."]}, "run_times": {"this_property": ["r²SCAN single point with electric field gradients, 2 runs (6 atoms, spin-polarised): 96 s (1,440 k-points) and 3.5 min (3,240 k-points) on 16 vCPUs (AMD EPYC)."]}}